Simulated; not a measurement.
{"formula": "SrCa2LaCo", "space_group": "P4/mmm", "property": "electric field gradients and quadrupole couplings", "method": {"name": "r²SCAN", "program": "dft", "known_error": "In our tests on 74 crystals, none a known magnet or with a U, 83 quadrupole couplings lay typically 10% from the measured ones, but small ones can be far off, and in four salts with nearly degenerate d orbitals Fe's Mössbauer splittings were mostly 1.6 to 3 times too large."}, "notes": ["The gradients are for atoms at rest. Vzz is the tensor's principal value of largest size. A coupling is the size of eQVzz/h, for the isotope's tabulated quadrupole moment Q (Stone, IAEA, INDC(NDS)-0833, 2021).", "The gradients are those of the magnetic state, whose order, uneven filling of the orbitals or slight distortion can give a site a gradient or an asymmetry that the structure's symmetry forbids. Where it makes a site's atoms differ, the largest is given. An NQR line leaves out the hyperfine field of that order, which would split it.", "The remaining notes are on the crystal's structure and ground state.", "r²SCAN puts the magnetic metals Cr, Fe and Co too low in energy beside many of their compounds, so one that has been made can seem unstable, most of all where that element is among its competing phases.", "r²SCAN can give a metal moments that are too large, or that the real one lacks, and can choose the wrong order."], "caution": "Some of these results are doubtful; see the notes after them.", "values": {"sites": {"Sr": {"Vzz_1e21_V_per_m2": 1.13, "asymmetry": 0.0, "isotope": "87Sr", "quadrupole_coupling_size_MHz": 8.33, "highest_NQR_line_MHz": 1.39}, "Ca": {"Vzz_1e21_V_per_m2": -4.21, "asymmetry": 0.14, "isotope": "43Ca", "quadrupole_coupling_size_MHz": 4.15, "highest_NQR_line_MHz": 0.888}, "La": {"Vzz_1e21_V_per_m2": 2.59, "asymmetry": 0.0, "isotope": "139La", "quadrupole_coupling_size_MHz": 12.9, "highest_NQR_line_MHz": 2.77}, "Co": {"Vzz_1e21_V_per_m2": 3.47, "asymmetry": 0.0, "Vzz_axis": "along c (towards a neighbouring La)", "isotope": "59Co", "quadrupole_coupling_size_MHz": 35.2, "highest_NQR_line_MHz": 7.54}}}, "structure": {"cell": {"a": 5.93, "c": 5.212}, "sites": [["Sr", "1a", 0, 0, 0], ["Ca", "2e", 0, 0.5, 0.5], ["La", "1c", 0.5, 0.5, 0], ["Co", "1d", 0.5, 0.5, 0.5]], "relaxed_in": "r²SCAN", "starting_structure": "a calculated one from the Alexandria database"}, "ground_state": {"method": "r²SCAN", "program": "dft", "energy_above_hull_meV_per_atom": 119, "magnetic_order": "ferromagnetic", "kind_of_order_is_decided_in_this_method": false}, "notes_on_the_results": {"notes": ["By Löwdin's projections, Co's d orbitals hold 7.97 electrons, and dxy + dx²−y² − (dxz + dyz)/2 − dz² is −0.08, with z along the axis of Vzz. These counts move charge from anions to cations, so they compare only between sites with like neighbours, and to about 0.03 electron. A positive imbalance makes Vzz more positive, but uneven p orbitals, which aren't counted, often outweigh it.", "At Sr, Ca and La, a coarser mesh of k-points may change the gradient by up to a quarter, or by 0.04 × 10²¹ V/m² where it is small.", "The remaining notes are on the crystal's structure and ground state.", "The magnetic order is undecided, since the lowest states are too close to rank with confidence."]}, "run_times": {"this_property": ["r²SCAN single point with electric field gradients (5 atoms, 2,178 k-points, spin-polarised): 53 s on 16 vCPUs (AMD EPYC).", "r²SCAN single point with electric field gradients (5 atoms, 1,008 k-points, spin-polarised): 1.7 min on 4 vCPUs (AMD EPYC).", "r²SCAN single point (5 atoms, 588 k-points, spin-polarised): 62 s on 4 vCPUs (AMD EPYC).", "Together these used 25 vCPU-minutes."]}}